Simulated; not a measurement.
{"material": "amorphous Si₃N₄", "defect": "C in place of Si", "method": "These results are calculated by density functional theory, in the hybrid HSE06 unless a key names another functional. The film is modelled by 6 periodic cells, with no surface, which were chosen from 32 for a low energy, a wide gap and few dangling bonds. First learned NEP potentials quenched them from the melt at about 20 K/ps and a chosen density, with springs against gas molecules, and the learned PET-MAD-S 1.6 annealed those. r²SCAN then aged each by keeping whichever of over 100 local disturbances lowered it, and r²SCAN+rVV10 relaxed it to zero stress. Plain r²SCAN then relaxed its atoms once more. Each site is a random Si atom of a cell. The film only relaxes about the defect, and isn't melted or annealed with it, so an impurity that was there during growth may be bonded otherwise. Our plane-wave PAW DFT code relaxed each charge at fixed volume and spin, first in r²SCAN (500 eV) from distorted starts and from the neighbouring charges' structures, and then in HSE06 (450 eV) from the best of those, at Γ. Spin–orbit coupling and zero-point motion are left out. Charged cells have Kumagai and Oba's correction, and vertical levels that of Gake et al., both in our own code, with the film's dielectric constants from perturbation theory in r²SCAN, at Γ in one to three of its cells.", "known_error": "In our tests, mostly on vacancies, H and main-group guests in oxides and nitrides, a site's thermodynamic level in HSE06 moved by 0.05 eV in VASP at the same structures (root mean square), by 0.2 in a cell four times as large, and by 0.2 with 60% more starts, which moved a mean of six sites by 0.1. Most hardly moved, and a few by 1 eV or more. Those starts moved HSE06's vertical levels by 0.4 eV, and formation energies in both HSE06 and r²SCAN by 0.2, apart from two sites in Si₃N₄. Where we compared them, HSE06's gaps of such cells lay from about 1.5 eV under measured ones (SiO₂ and AlN) to about 1 over (Nb₂O₅), so whether a level near an edge is in a real film's gap isn't settled.", "check_against_measurements": "We found no measured level of an identified defect in an amorphous nitride. In HSE06, eleven vertical levels in amorphous oxides were 0.9 eV from measured absorption, photoemission and detrapping energies (root mean square), which misses our bar of 0.6, though an absorption also has the attraction that these leave out. The error in a change was 1.2 eV, against 2.1 for predicting none. HSE06's thermodynamic levels in two silicate glasses failed against redox potentials in melts: under 80% of pairs were in order, and changes were worse than predicting none. A melt compensates each charge and these cells don't, and the errors follow the defect's charge, by about 1 eV for each unit.", "definitions": "A level is the Fermi level at which two relaxed charges are equal in energy, whatever barrier lies between them. A vertical level keeps the atoms of its first charge, and has no attraction between electron and hole. Each method's edges are its own highest filled and lowest empty levels of the same cell with nothing added. They can be tail states, and they and the film's own traps can lie on the miscoordinated atoms that a fast quench leaves. U is the level at which a charge gains an electron less that at which it loses one. It is given only at sites where every carrier is on or beside the defect, and the spin on the C changes in both steps with no bond between anions made or broken, so its mean needn't be the difference of the mean levels. A carrier counts as spread if under about half of it lies in a sphere of 15 atoms' volume. So small a cell can't hold a shallow, hydrogen-like state. A state with no unpaired electron is spin-restricted. Each method has its own state of each charge, which is the lowest that it found, except that one with a spread carrier has to be 0.7 eV lower to count, and one with a carrier trapped elsewhere 0.5 eV. Charges that weren't tried can be lower, as the film itself can trap further carriers. A bond is any contact within 0.45 Å of the covalent radii's sum that no third atom bridges at over 80°. Formation energies have the Fermi level at the method's own valence edge, and exchange atoms with graphite and Si. They leave out what the glass itself gained, where undoing the defect shows a gain. If the C held all the change, its formal valence would be the charge plus 4. An atom's spin or share is that in its Voronoi cell.", "charges_tried": ["+1", "0", "−1", "−2"], "site": "2 of 6", "place_angstrom": [3.22, 4.07, 4.69], "bonds_of_the_Si_that_was_there_in_r2scan": "N at 1.72, N at 1.73, N at 1.74, N at 1.74 Å", "the_host_cells_atoms_by_number_of_bonds_in_r2scan": {"N": {"2": 1, "3": 60, "4": 3}, "Si": {"4": 46, "5": 2}}, "structure_before_relaxing_made_from_the_r2scan_host": {"lattice_angstrom": [[10.619, -0.158, -0.106], [-0.158, 10.69, -0.141], [-0.106, -0.141, 10.479]], "positions_angstrom": {"N1": [0.55, 4.46, 7.62], "N2": [4.6, 6.64, 1.6], "N3": [0.06, 0.04, 9.48], "N4": [8.17, 7.61, 5.54], "N5": [5.01, 1.41, 7.91], "N6": [9.99, 6.92, 7.73], "N7": [3.79, 0.19, 2.84], "N8": [1.54, 6.43, 2.78], "N9": [5.34, 2.45, 2.53], "N10": [9.63, 4.79, 9.61], "N11": [8.57, 9.39, 0.23], "N12": [2.85, 2.61, 3.83], "N13": [8.96, 4.4, 1.33], "N14": [6.06, 8.9, 1.23], "N15": [9.39, 5.34, 3.94], "N16": [0.97, 1.73, 7.36], "N17": [8.9, 1.53, 7.37], "N18": [7.3, 2.91, 9.3], "N19": [1.65, 4.62, 5.12], "N20": [2.07, 8.1, 8.61], "N21": [0.48, 9.07, 1.73], "N22": [0.34, 3.34, 2.8], "N23": [2.88, 5.61, 7.9], "N24": [4.03, 3.67, 6.18], "N25": [1.42, 6.94, 6.08], "N26": [4.28, 9.87, 5.14], "N27": [3.47, 9.45, 0.34], "N28": [5.15, 1.53, 4.97], "N29": [1.36, 10.52, 4.1], "N30": [-0.05, 8.21, 4.43], "N31": [8.09, 2.64, 3.16], "N32": [10.11, 2.69, 4.92], "N33": [9.4, 1.93, 0.3], "N34": [3.03, 3.09, 8.62], "N35": [6.72, 2.96, 6.47], "N36": [8.3, 8.12, 2.8], "N37": [1.63, 1.11, 1.49], "N38": [6.93, 7.29, 7.66], "N39": [3.98, 5.3, 3.74], "N40": [2.85, 8.22, 4.15], "N41": [4.43, 7.19, 9.51], "N42": [4.89, 9.41, 8.45], "N43": [5.58, 4.73, 8.1], "N44": [5.77, 7.71, 4.06], "N45": [2.2, 6.57, 0.4], "N46": [4.1, 1.62, 0.25], "N47": [9.72, 0.06, 5.54], "N48": [6.36, 5.55, 5.37], "N49": [7.35, 0.08, 9.34], "N50": [6.81, -0.2, 6.52], "N51": [6.74, 5.3, 2.7], "N52": [0.83, 9.57, 6.78], "N53": [9.88, 0.44, 2.74], "N54": [7.0, 0.95, 1.13], "N55": [2.98, 3.95, 1.55], "N56": [4.83, 7.48, 6.45], "N57": [7.17, 5.92, -0.07], "N58": [9.87, 6.99, 0.83], "N59": [8.34, 4.55, 7.32], "N60": [5.41, 4.22, 0.36], "N61": [8.78, 9.35, 7.65], "N62": [2.68, 0.18, 8.81], "N63": [6.59, 10.54, 3.47], "N64": [0.72, 2.88, 10.04], "Si65": [0.19, 9.79, 5.16], "Si66": [4.62, 8.1, 0.63], "Si67": [0.58, 10.62, 2.52], "Si68": [3.36, 0.32, 1.18], "Si69": [1.91, 2.86, 2.38], "Si70": [5.16, 2.37, 6.41], "Si71": [6.01, 0.01, 8.06], "Si72": [8.54, 7.73, 7.23], "Si73": [5.89, 0.03, 5.09], "Si74": [6.84, 1.52, 2.72], "Si75": [4.31, 8.19, 5.04], "Si76": [7.69, 1.59, 10.31], "Si77": [8.51, -0.06, 6.72], "Si78": [5.98, 5.63, 1.19], "Si79": [5.6, 5.83, 3.87], "Si80": [3.21, 9.35, 9.07], "Si81": [0.13, 4.29, 4.31], "Si82": [1.45, 7.29, 4.33], "Si83": [6.7, 8.83, 2.92], "Si84": [3.69, 1.57, 9.02], "Si85": [9.71, 1.98, 3.33], "Si86": [8.93, 9.93, 9.21], "Si87": [9.95, 3.58, 0.15], "Si88": [8.23, 4.39, 2.87], "Si89": [1.65, 5.39, 6.66], "Si90": [4.47, 3.08, 1.15], "Si91": [3.94, 4.32, 7.79], "Si92": [1.3, 3.11, 8.44], "Si93": [10.22, 1.64, 6.21], "Si94": [6.99, 10.07, 0.37], "Si95": [4.25, 1.71, 3.57], "Si96": [9.39, 8.5, 1.46], "Si97": [3.05, 5.73, 2.02], "Si98": [9.09, 7.19, 4.14], "Si99": [6.51, 7.19, 5.89], "Si100": [0.37, 1.46, 0.15], "Si101": [1.14, 0.17, 8.07], "Si102": [8.85, 5.76, 0.32], "Si103": [7.93, 2.86, 7.65], "Si104": [2.77, 6.66, 9.3], "Si105": [0.94, 7.31, 1.36], "Si106": [5.31, 7.75, 8.09], "Si107": [6.71, 4.64, 6.7], "Si108": [2.96, 9.94, 4.0], "Si109": [6.38, 4.36, 9.57], "Si110": [0.9, 7.96, 7.35], "Si111": [9.78, 5.19, 8.0], "C112": [3.22, 4.07, 4.69]}}, "gap_in_hse06_ev": 4.48, "gap_in_r2scan_ev": 3.59, "levels": [{"charges": "+1/0", "above_valence_edge_in_hse06_ev": 0.72, "below_conduction_edge_in_hse06_ev": 3.76, "above_valence_edge_in_r2scan_ev": 0.2, "notes_on_hse06": ["Here a carrier lies mainly on the film's atoms beyond the defect's first neighbours at charge +1, in a trap that the film has anyway or that the defect made."]}, {"charges": "0/−1", "above_valence_edge_in_hse06_ev": 3.11, "below_conduction_edge_in_hse06_ev": 1.37, "above_valence_edge_in_r2scan_ev": 2.41}, {"charges": "−1/−2", "above_valence_edge_in_hse06_ev": 1.66, "below_conduction_edge_in_hse06_ev": 2.82, "above_valence_edge_in_r2scan_ev": 0.95}, {"charges": "0/−2", "above_valence_edge_in_hse06_ev": 2.39, "below_conduction_edge_in_hse06_ev": 2.09, "above_valence_edge_in_r2scan_ev": 1.68}], "vertical_levels": [{"from_charge": "0", "to_charge": "−1", "above_valence_edge_in_hse06_ev": 4.3, "below_conduction_edge_in_hse06_ev": 0.18}, {"from_charge": "−1", "to_charge": "0", "above_valence_edge_in_hse06_ev": 1.52, "below_conduction_edge_in_hse06_ev": 2.96}, {"from_charge": "−1", "to_charge": "−2", "above_valence_edge_in_hse06_ev": 4.02, "below_conduction_edge_in_hse06_ev": 0.45}], "u_by_charge_in_hse06_ev": {"−1": -1.45}, "states_in_hse06": [{"charge": "+1", "unpaired_electrons": 1, "carriers": "some trapped elsewhere in the film", "lowest_of_the_charges_tried_at_fermi_levels": "below 0.72 eV", "formation_energy_in_r2scan_ev": 4.81, "correction_included_in_hse06_ev": 0.13, "bonds_of_the_added_C": "N at 1.29, N at 1.38, N at 1.44 Å", "atoms_with_most_spin": [{"atom": "N53", "spin": 0.75, "from_the_added_atom_angstrom": 6.0, "bonds": "Si at 1.71, Si at 1.73 Å"}], "other_minima": [{"uncorrected_energy_over_this_in_hse06_ev": 0.85, "unpaired_electrons": 1, "carriers": "on or beside the defect"}], "unpaired_electrons_tried_in_either_method": [1], "starts": {"HSE06": 4, "r²SCAN": 11}, "largest_force_ev_per_angstrom": 0.02, "relaxed_positions_of_atoms_that_moved_over_0.15_angstrom": {"N7": [3.66, 0.29, 2.9], "N8": [1.57, 6.51, 2.56], "N12": [3.08, 2.99, 4.24], "N15": [9.18, 5.38, 3.91], "N19": [1.45, 5.07, 4.7], "N22": [0.35, 3.48, 2.92], "N23": [2.97, 5.65, 7.78], "N24": [4.21, 3.68, 6.18], "N33": [9.49, 1.85, 0.44], "N37": [1.54, 0.79, 1.34], "N39": [4.17, 5.07, 4.24], "N45": [2.09, 6.6, 0.16], "N46": [3.95, 1.71, 0.32], "N48": [6.55, 5.57, 5.45], "N55": [3.0, 4.18, 1.81], "Si69": [2.0, 3.91, 3.22], "Si79": [5.69, 5.81, 4.02], "Si81": [-0.15, 4.44, 4.37], "Si82": [1.45, 7.06, 4.3], "Si89": [1.72, 5.43, 6.54], "Si90": [4.36, 3.12, 1.25], "Si97": [2.89, 5.91, 1.56], "Si104": [2.82, 6.72, 9.14], "Si105": [0.84, 7.35, 1.23], "C112": [3.88, 3.99, 4.88]}}, {"charge": "0", "unpaired_electrons": 0, "lowest_of_the_charges_tried_at_fermi_levels": "above 0.72 eV and below 2.39 eV", "formation_energy_in_r2scan_ev": 5.01, "bonds_of_the_added_C": "N at 1.29, N at 1.38, N at 1.43 Å", "unpaired_electrons_tried_in_either_method": [0], "starts": {"HSE06": 1, "r²SCAN": 10}, "largest_force_ev_per_angstrom": 0.025, "relaxed_positions_of_atoms_that_moved_over_0.15_angstrom": {"N7": [3.68, 0.28, 2.9], "N8": [1.57, 6.51, 2.56], "N12": [3.09, 2.98, 4.23], "N15": [9.19, 5.37, 3.91], "N19": [1.45, 5.05, 4.7], "N22": [0.36, 3.46, 2.92], "N23": [2.96, 5.64, 7.78], "N24": [4.2, 3.68, 6.18], "N37": [1.55, 0.79, 1.33], "N39": [4.18, 5.07, 4.24], "N45": [2.09, 6.6, 0.16], "N46": [3.96, 1.71, 0.31], "N48": [6.56, 5.57, 5.45], "N55": [3.01, 4.19, 1.81], "Si69": [1.99, 3.89, 3.21], "Si79": [5.7, 5.8, 4.01], "Si81": [-0.15, 4.4, 4.37], "Si82": [1.45, 7.06, 4.3], "Si89": [1.71, 5.42, 6.53], "Si90": [4.37, 3.12, 1.25], "Si97": [2.89, 5.91, 1.56], "Si104": [2.82, 6.72, 9.14], "Si105": [0.84, 7.37, 1.23], "C112": [3.89, 3.99, 4.87]}}, {"charge": "−1", "unpaired_electrons": 1, "carriers": "on or beside the defect", "formation_energy_in_r2scan_ev": 7.41, "correction_included_in_hse06_ev": 0.24, "bonds_of_the_added_C": "N at 1.35, N at 1.40, N at 1.47 Å", "atoms_with_most_spin": [{"atom": "C112", "spin": 0.25}, {"atom": "Si89", "spin": 0.23, "from_the_added_atom_angstrom": 2.6, "bonds": "N at 1.67, N at 1.79, N at 1.83, N at 1.94 Å"}, {"atom": "N39", "spin": 0.13, "from_the_added_atom_angstrom": 1.3, "bonds": "C at 1.35, Si at 1.68 Å"}], "other_minima": [{"uncorrected_energy_over_this_in_hse06_ev": 0.45, "unpaired_electrons": 1}], "unpaired_electrons_tried_in_either_method": [1], "starts": {"HSE06": 2, "r²SCAN": 15}, "largest_force_ev_per_angstrom": 0.037, "relaxed_positions_of_atoms_that_moved_over_0.15_angstrom": {"N1": [0.68, 4.45, 7.46], "N7": [3.65, 0.35, 2.92], "N8": [1.57, 6.56, 2.52], "N12": [3.0, 3.06, 4.31], "N15": [9.12, 5.37, 3.87], "N19": [1.31, 5.11, 4.57], "N24": [4.29, 3.72, 6.24], "N25": [1.61, 6.94, 6.08], "N30": [-0.05, 8.04, 4.44], "N37": [1.54, 0.8, 1.33], "N39": [4.07, 5.2, 4.32], "N45": [2.09, 6.62, 0.14], "N46": [3.96, 1.72, 0.32], "N48": [6.54, 5.57, 5.45], "N51": [6.58, 5.25, 2.69], "N55": [2.98, 4.2, 1.82], "Si68": [3.22, 0.39, 1.23], "Si69": [1.94, 3.92, 3.23], "Si79": [5.63, 5.78, 4.03], "Si81": [-0.23, 4.4, 4.31], "Si82": [1.45, 7.04, 4.28], "Si88": [8.09, 4.37, 2.78], "Si89": [1.86, 5.32, 6.42], "Si90": [4.34, 3.14, 1.26], "Si95": [4.13, 1.85, 3.73], "Si97": [2.88, 5.93, 1.56], "Si104": [2.84, 6.72, 9.14], "Si105": [0.84, 7.4, 1.21], "C112": [3.69, 4.13, 5.05]}}, {"charge": "−2", "unpaired_electrons": 0, "carriers": "on or beside the defect", "lowest_of_the_charges_tried_at_fermi_levels": "above 2.39 eV", "formation_energy_in_r2scan_ev": 8.36, "correction_included_in_hse06_ev": 0.81, "bonds_of_the_added_C": "N at 1.30, N at 1.36, Si at 1.95 Å", "unpaired_electrons_tried_in_either_method": [0, 2], "starts": {"HSE06": 1, "r²SCAN": 25}, "largest_force_ev_per_angstrom": 0.021, "relaxed_positions_of_atoms_that_moved_over_0.15_angstrom": {"N1": [0.72, 4.43, 7.46], "N2": [4.47, 6.7, 1.55], "N8": [1.56, 6.6, 2.51], "N9": [5.19, 2.44, 2.62], "N10": [9.76, 4.71, 9.67], "N12": [2.63, 2.54, 4.0], "N13": [8.76, 4.33, 1.28], "N15": [9.07, 5.37, 3.85], "N19": [1.3, 5.05, 4.49], "N20": [2.17, 8.17, 8.51], "N21": [0.32, 9.02, 1.69], "N22": [0.19, 3.5, 2.61], "N24": [4.25, 3.81, 6.31], "N25": [1.6, 6.89, 6.07], "N29": [1.3, 10.36, 4.0], "N30": [-0.05, 8.01, 4.43], "N37": [1.55, 0.76, 1.31], "N39": [4.06, 5.35, 4.48], "N45": [2.07, 6.65, 0.16], "N46": [3.95, 1.69, 0.32], "N48": [6.55, 5.59, 5.48], "N51": [6.51, 5.23, 2.71], "N55": [3.0, 4.24, 1.85], "N58": [9.75, 6.96, 0.75], "Si69": [1.92, 3.74, 3.18], "Si78": [5.83, 5.64, 1.2], "Si79": [5.64, 5.79, 4.07], "Si81": [-0.24, 4.42, 4.18], "Si82": [1.46, 6.98, 4.27], "Si87": [10.11, 3.54, 0.38], "Si88": [8.01, 4.35, 2.79], "Si89": [1.97, 5.29, 6.4], "Si90": [4.32, 3.12, 1.28], "Si91": [4.02, 4.34, 7.96], "Si95": [4.01, 1.76, 3.68], "Si97": [2.85, 5.95, 1.57], "Si104": [2.84, 6.74, 9.17], "Si105": [0.81, 7.41, 1.21], "Si107": [6.82, 4.66, 6.82], "Si111": [9.97, 5.14, 8.02], "C112": [3.62, 4.73, 5.53]}}]}